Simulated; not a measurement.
{"formula": "YCuSe2", "space_group": "Pnma", "property": "relaxed structure and formation energy", "method": {"name": "r²SCAN", "program": "dft", "known_error": "On compounds other than oxides and halides in our tests, it missed measured formation enthalpies by 0.06 eV per atom and volumes by 1.6% on average. Its competing phases and elements may have used any of our builds. Put on one zero, their energies agreed within 0.13 meV per atom in nine of ten, but about one magnetic run in fifty ended in another state."}, "notes": ["A learned potential took the relaxation's first steps, and DFT finished it. No distortion of lower symmetry was looked for, except any that an order of spins or orbitals brings, so the crystal may be unstable against one.", "The hull is built from a list of measured and predicted phases of these elements, in the same method. Most of those were relaxed by a learned potential and then loosely by DFT, which in a few left the potential's cell as it was.", "In our tests the cohesive energies of 22 transition metals missed by 0.4 eV per atom on average, and a compound carries its elements' errors in proportion.", "A label such as Se1 counts that element's sites, in the structure's order.", "The formation energy is relative to hcp Y (ferromagnetic in r²SCAN, unlike the real metal; the moments lower that metal by about 40 meV per Y atom), fcc Cu and trigonal Se.", "r²SCAN puts Cu's and Ag's filled d levels too high, so such a compound's gap is typically 0.6 to 1.1 eV too narrow, and can close."], "structure": {"cell": {"a": 14.009, "b": 4.103, "c": 6.534}, "sites": [["Y", "4c", 0.1318, 0.25, 0.0083], ["Cu", "4c", 0.4569, 0.25, 0.872], ["Se", "4c", 0.295, 0.25, 0.7476], ["Se", "4c", 0.4573, 0.25, 0.2513]], "relaxed_in": "r²SCAN", "before_relaxation": {"source": "a calculated one from the Alexandria database", "space_group": "Pnma", "cell": {"a": 14.069, "b": 4.126, "c": 6.567}, "sites": [["Y", "4c", 0.13, 0.25, 0.0115], ["Cu", "4c", 0.4553, 0.25, 0.865], ["Se", "4c", 0.2928, 0.25, 0.7437], ["Se", "4c", 0.4559, 0.25, 0.2483]]}}, "values": {"formation_energy_eV_per_atom": -1.421, "energy_above_hull_meV_per_atom": 13, "cohesive_energy_eV_per_atom": 4.69, "band_gap_eV": 1.58, "gap_is_direct": false, "least_direct_gap_eV": 1.65, "density_g_per_cm3": 5.49, "volume_Å3_per_atom": 23.47, "magnetic_order": "none", "dimensions_of_bonding": 3, "is_polar": false, "nearest_neighbours_Å": {"Cu–Se": 2.41, "Y–Se": 2.78}, "neighbours": {"Y": "6 Se at 2.78 to 2.93 Å [YSe₆ octahedron, angles 87 to 95°]", "Cu": "4 Se (1 at 2.41, 1 at 2.48 and 2 at 2.51 Å) and 2 Cu at 2.91 Å [CuSe₄ tetrahedron]", "Se1": "1 Cu at 2.41 Å and 3 Y (2 at 2.78 and 1 at 2.85 Å)", "Se2": "3 Cu (1 at 2.48 and 2 at 2.51 Å) and 3 Y (1 at 2.91 and 2 at 2.93 Å)"}, "shortest_distances_of_other_pairs_Å": {"Y–Cu": 3.38}, "lowest_mixture_of_other_formulas": [{"formula": "Y2Se3", "space_group": "Fddd", "share_of_atoms": 0.625, "formation_energy_eV_per_atom": -2.198, "structure_is_from": "the Materials Project"}, {"formula": "Cu3Se2", "space_group": "P-42_1m", "share_of_atoms": 0.312, "formation_energy_eV_per_atom": -0.191, "structure_is_from": "the Materials Project"}, {"formula": "Cu", "share_of_atoms": 0.062}], "energy_above_that_mixture_meV_per_atom": 13}, "measured": ["Measured on CuYSe2 (trigonal, P-3): density 5.57 g/cm³ (X-ray)."], "notes_on_the_results": {"notes": ["Through its 6 Se, Y shares edges with 4 Y and 3 Cu, and corners with 4 Y (Y–Se–Y 129°) and 6 Cu. Through its 4 Se, Cu shares edges with 3 Y and 2 Cu, and corners with 6 Y and 2 Cu (Cu–Se–Cu 110°).", "Another structure of this formula, one built by analogy with a form of CuScSe₂, in space group C2/m, lies 10 meV per atom below the crystal. That structure has a formation energy of −1.431 eV per atom and 23.2 Å³ per atom, and is listed with 8 atoms in its primitive cell. On its own mesh of k-points, that structure's gap is 1.4 eV in r²SCAN.", "No moments survive from a start with parallel spins.", "The band gap is indirect, from Γ to a point near k = (0, 0, 0.3). At their nearest, the two edges' k-points lie 0.29 Å⁻¹ apart. The least direct gap lies at Γ. Here k is in the reciprocal axes of the conventional cell."]}, "run_times": {"relaxation_and_ground_state": ["The learned potential PET-MAD, first guess at the structure, which DFT may not use (16 atoms): 11 s on 4 vCPUs (Intel Xeon).", "r²SCAN single point, 2 runs (16 atoms): 34 s (24 k-points, spin-polarised) and 42 s (112 k-points) on 4 vCPUs (Intel Xeon).", "r²SCAN relaxation (16 atoms, 24 k-points, 5 steps): 35 s on 4 vCPUs (Intel Xeon).", "r²SCAN single point with band energies (16 atoms, 24 k-points, bands at 58 k-points): 14 s on 16 vCPUs (Intel Xeon).", "r²SCAN single point with band energies (16 atoms, 24 k-points, bands at 32 k-points): 50 s on 4 vCPUs (Intel Xeon).", "Together these used 15 vCPU-minutes."]}}